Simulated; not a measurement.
{"formula": "Ta4FeRu3", "space_group": "I4/mmm", "property": "magnetic moments under pressure", "method": {"name": "r²SCAN, from cells of slightly less and more volume with the shape and atoms relaxed, at 0 K", "program": "dft", "known_error": "In our tests of r²SCAN on three strongly magnetic metals, the net moment's fall with pressure was within 12% of the measured one in two of them, but three times too small in YFe₂, and in 29 crystals whose d ln m/d ln V was 1 or more, another meta-GGA found no magnetic order in half, and typically differed by a factor of two in the rest."}, "notes": ["The values leave out spin–orbit coupling.", "The remaining notes are on the crystal's structure and ground state.", "r²SCAN puts the magnetic metals Cr, Fe and Co too low in energy beside many of their compounds, so one that has been made can seem unstable, most of all where that element is among its competing phases.", "A non-collinear magnetic order, of which none was calculated, may be lower.", "r²SCAN can give a metal moments that are too large, or that the real one lacks, and can choose the wrong order."], "caution": "The crystal's structure or ground state is in some doubt; see the notes after the results.", "structure": {"cell": {"a": 4.421, "c": 12.651}, "sites": [["Ta", "8g", 0, 0.5, 0.1216], ["Fe", "2a", 0, 0, 0], ["Ru", "2b", 0, 0, 0.5], ["Ru", "4e", 0, 0, 0.2514]], "relaxed_in": "r²SCAN", "starting_structure": "a calculated one from the Alexandria database"}, "values": {"log_moment_slope_with_log_volume": 1.93, "hydrostatic_bulk_modulus_GPa": 254}, "ground_state": {"method": "r²SCAN", "program": "dft", "energy_above_hull_meV_per_atom": 44, "magnetic_order": "ferromagnetic", "kind_of_order_is_decided_in_this_method": false}, "notes_on_the_results": {"notes": ["With 2% less and more volume (steps of 0.02 in ln V), and the shape and atoms relaxed, in the same magnetic order, the pressure changes by +5.31 and −4.86 GPa, which is a bulk modulus of 254 GPa. Each 1% of volume changes a by 0.35% and c by 0.30%.", "The integral of the spin density's size, which is 0.40 μB per atom, changes by −3.55% when squeezed and by +4.18% when stretched, so d ln m/d ln V is 1.93. The net moment changes by −0.032 and +0.032 μB per formula unit.", "The remaining notes are on the crystal's structure and ground state.", "The magnetic order is undecided, since the lowest states are too close to rank with confidence."]}, "run_times": {"this_property": ["r²SCAN relaxation in a fixed cell, 7 runs (8 atoms, 800 k-points, spin-polarised): from 23 s to 31 s (both of those: 3 steps) on 16 vCPUs (Intel Xeon), summing to 3.3 min."]}}